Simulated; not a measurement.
{"formula": "Zr3IrS", "space_group": "Cmcm", "property": "optical response and colour of a metal", "method": {"name": "r²SCAN", "program": "dft", "known_error": "In our tests on 21 metals, its reflectance near 633 nm missed the measured one by 4 percentage points in the median, but by 19 to 28 in copper, TiN and AuAl₂, and in an earlier test by 38 in VN."}, "notes": ["The spectrum is that of independent particles, without local fields or spin–orbit coupling. The free electrons' damping isn't calculated, but taken as 0.1 eV. The transitions between bands are smeared by 0.1 eV, and their lifetimes, which would smooth peaks and dips, are left out.", "A reflectance is a flat surface's at normal incidence, and the colour is that of its mirror reflection in daylight. They and ε are means over polarisations. The film is free-standing and has that mean ε, and the sunlight is AM1.5G. The sphere is far smaller than the wavelength, and a value for a range is a mean over photon energy. The dip is the lowest clear local minimum from 390 to 750 nm, and its place is only rough.", "The lowest plasmon is taken as the first energy at which ε₁ rises through zero with an ε₂ under 2, or under 5 if that zero is sharp. The strongest peak of energy loss can lie far higher. Over 8 eV ε₁ often grazes zero, so the plasmon can be many eV wide, and another zero could have counted. Its energy hasn't been tested against measurement."], "structure": {"cell": {"a": 3.52, "b": 11.934, "c": 9.412}, "sites": [["Zr", "4c", 0, 0.0744, 0.25], ["Zr", "8f", 0, 0.3502, 0.0728], ["Ir", "4c", 0, 0.7457, 0.25], ["S", "4a", 0, 0, 0]], "relaxed_in": "r²SCAN", "starting_structure": "a calculated one from the Open Quantum Materials Database"}, "values": {"unscreened_plasma_energy_of_free_electrons_eV": 3.25, "least_unscreened_plasma_energy_over_polarisations_eV": 2.38, "polarisation_of_plasmon_and_onset": "along a", "lowest_plasmon_eV": 17.75, "interband_onset_eV": null, "reflectance_percent": {"450 nm": 45, "550 nm": 54, "633 nm": 58, "650 nm": 58}, "permittivity_at_633_nm": {"ε1": -1.9, "ε2": 22}, "dip_in_reflectance": {"wavelength_nm": 420, "reflectance_percent": 39}, "interband_ε2": {"0.5 eV": 52, "0.75 eV": 48, "1 eV": 35, "1.25 eV": 30, "1.5 eV": 28, "2 eV": 21, "3 eV": 11, "5 eV": 9.3}, "plasmonic_quality_−ε1/ε2_at_633_nm": 0.09, "colour_CIELAB": {"L*": 79, "a*": -1, "b*": 9, "C*": 10}, "sunlight_absorbed_by_an_opaque_piece_percent": 44, "daylight_through_a_10_nm_film_percent": 25, "width_of_hyperbolic_range_eV": 0.0, "absorption_of_a_small_sphere_in_water_um2_per_um3": {"400 to 700 nm": 17, "700 to 1350 nm": 4.3}, "mean_interband_ε2_from_800_to_2500_nm": 38}, "ground_state": {"method": "r²SCAN", "program": "dft", "energy_above_hull_meV_per_atom": 10, "magnetic_order": "none"}, "notes_on_the_results": {"notes": ["The free electrons' plasma energy is 3.25 eV (4.1 along a, 3.0 along b and 2.4 along c). The plasmon is given for light polarised along a, where the crystal conducts best. That polarisation's ε₁ first rises through zero at 2.82 eV, but with an ε₂ of 9.7 that is too damped to count as a plasmon. The lowest zero that is sharp, or has little loss, is the plasmon at 17.75 eV.", "Up to 8 eV, the mean ε₂ of the transitions between bands has a local peak of 13 at 4.0 eV. For light polarised along a, the ε₂ of the transitions between bands is already over 1 at 0.3 eV, the lowest energy that is looked at, so no onset is given. A clear window, in which it stays under 1 just above the plasmon, is looked for only where the plasmon lies under 5 eV.", "At 633 nm, by axis, ε is −7.0 + 19i along a, −2.3 + 21i along b and 3.7 + 26i along c. Depending on the polarisation, it reflects 61% along a, 57% along b and 56% along c, a contrast of 5 points.", "Between 0.5 and 5 eV, a small sphere of it in water absorbs with its most prominent peak at 2.80 eV, where its cross-section for each volume is 26 μm² per μm³ and ε is −0.73 + 9.7i for the polarisation that absorbs most. By 5 eV that cross-section has risen further, to 52. The sphere's plasmon needs ε₁ near −3.5 and a small ε₂.", "From 0.42 eV to 2.49 eV, ε₁ is negative for one polarisation and positive for another, and that is the widest of several such stretches. But to count as hyperbolic it has to be larger in size than ε₂ in both, and no such range is 0.05 eV wide. Within that stretch it comes nearest at 1.00 eV, where ε is −19 + 47i along a, −0.76 + 41i along b and 10 + 19i along c."]}, "run_times": {"this_property": ["r²SCAN single point with independent-particle optics (10 atoms, 288 k-points, 144-point k-mesh for the optics, 159 bands, k·p interpolation between the k-points): 2.0 min on 4 vCPUs (AMD EPYC)."]}}